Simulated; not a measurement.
{"formula": "Nb2Co12P7", "space_group": "P-6", "property": "plasma frequency and Fermi velocity", "method": {"name": "r²SCAN", "program": "The DFT code and BoltzTraP2 26.3.1", "known_error": "In our tests on 28 metals, its plasma frequencies missed the measured ones by 13% in the median and were mostly too high, most of all in the magnets Fe and FeSn, at 1.7 and 2.6 times the measured."}, "notes": ["BoltzTraP2 interpolated the bands from 280 irreducible k-points. The sums over the Fermi surface are at 300 K, without spin–orbit coupling. The plasma frequency is Drude's, unscreened. All electrons are taken to have one mean free path λ, which isn't calculated. Correlations that make electrons heavier are left out.", "These are the figures of the magnetic order that is given, and can change much with that order.", "The remaining notes are on the crystal's structure and ground state.", "r²SCAN can give a metal moments that are too large, or that the real one lacks, and can choose the wrong order."], "values": {"plasma_frequency_eV": 1.06, "rms_fermi_velocity_1e5_m_per_s": 1.1, "resistivity_times_mean_free_path_1e-16_ohm_m2": 55.6, "lowest_plasma_frequency_eV": 0.88, "highest_plasma_frequency_eV": 1.34, "resistivity_times_mean_free_path_along_best_axis_1e-16_ohm_m2": 31.2, "resistivity_times_mean_free_path_along_worst_axis_1e-16_ohm_m2": 91.6, "spin_polarisation_of_current_percent": 44}, "structure": {"cell": {"a": 8.804, "c": 3.498}, "sites": [["Nb", "1a", 0, 0, 0], ["Nb", "1d", "1/3", "2/3", 0.5], ["Co", "3j", 0.1013, 0.3981, 0], ["Co", "3j", 0.3895, 0.2132, 0], ["Co", "3k", 0.0541, 0.7721, 0.5], ["Co", "3k", 0.5366, 0.1047, 0.5], ["P", "1e", "2/3", "1/3", 0], ["P", "3j", 0.081, 0.6296, 0], ["P", "3k", 0.2561, 0.0437, 0.5]], "relaxed_in": "r²SCAN", "starting_structure": "a calculated one from the Materials Project"}, "ground_state": {"method": "r²SCAN", "program": "dft", "energy_above_hull_meV_per_atom": 0, "magnetic_order": "ferromagnetic"}, "notes_on_the_results": {"notes": ["The plasma frequency is 0.88 eV in the ab plane and 1.34 along c, with a root mean square of 1.06.", "The resistivity times λ is 91.6 × 10⁻¹⁶ Ω m² in the ab plane and 31.2 along c, with a harmonic mean of 55.6.", "The mean plasma frequency is 0.90 eV for the majority spin and 0.56 eV for the minority spin, which add in squares. In these sums the two spins have 0.18 and 0.21 states per eV and atom, with root-mean-square velocities of 1.37 and 0.80 × 10⁵ m/s. With one relaxation time, the current's spin polarisation is 44%, in favour of the majority spin."]}, "run_times": {"this_property": ["r²SCAN single point with band energies, 5 runs (21 atoms, 504 k-points, spin-polarised): from 55 s (bands at 42 k-points) to 2.2 min (bands at 320 k-points) on 16 vCPUs (AMD EPYC), summing to 8.7 min.", "BoltzTraP2, band interpolation and Boltzmann transport, 3 runs (21 atoms, 15 bands): from 5 s (42 irreducible k-points) to 5 s (280 irreducible k-points) on 4 vCPUs (AMD EPYC), summing to 15 s.", "Together these used 2.3 vCPU-hours."]}}